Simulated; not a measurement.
{"formula": "BaMn2Sb2", "space_group": "I4/mmm", "property": "relaxed structure and ground state", "method": {"name": "r²SCAN", "program": "VASP 6.6.1", "in_general": "The crystal is relaxed with density functional theory in VASP, a plane-wave PAW code, using r²SCAN, a meta-GGA functional, with spin. DFT starts from a learned potential's guess (PET-MAD or PET-OMat) where that lies near the starting structure, and from the starting structure too where the guess goes far. A few collinear magnetic orders are tried wherever a moment survives, and the relaxation keeps the starting symmetry unless such an order lowers it. All this is at 0 K, for perfectly ordered crystals, without zero-point energy, spin–orbit coupling, a Hubbard U or long-range dispersion forces. VASP gives the energies, forces and stresses, and our own optimiser moves the atoms and the cell, with the stress corrected for the finite cutoff."}, "structure": {"cell": {"a": 4.428, "c": 14.391}, "sites": [["Ba", "2a", 0, 0, 0], ["Mn", "4d", 0, 0.5, 0.25], ["Sb", "4e", 0, 0, 0.3635]], "relaxed_in": "r²SCAN", "starting_structure": "a calculated one from the Materials Project", "before_relaxation": {"space_group": "I4/mmm", "cell": {"a": 4.53, "c": 12.944}, "sites": [["Ba", "2a", 0, 0, 0], ["Mn", "4d", 0, 0.5, 0.25], ["Sb", "4e", 0, 0, 0.3638]]}}, "values": {"volume_Å3_per_atom": 28.21, "density_g_per_cm3": 5.78, "formation_energy_eV_per_atom": -0.747, "cohesive_energy_eV_per_atom": 3.46, "band_gap_eV": 0.53, "least_direct_gap_eV": 0.79, "magnetic_order": "antiferromagnetic", "net_spin_moment_μB_per_formula_unit": 0.0, "largest_atomic_spin_moment_μB": 4.16}, "notes_on_the_results": {"notes": ["Relaxed BaMn₂Sb₂: space group I4/mmm, 5 atoms in the primitive cell, 28.21 Å³ per atom, 5.78 g/cm³", "Neighbours: Ba has 8 Sb at 3.70 Å. Mn has 4 Sb at 2.75 Å and 4 Mn at 3.13 Å. Sb has 4 Mn at 2.75 Å and 4 Ba at 3.70 Å. The shortest Sb–Sb distance is 3.93 Å.", "Formation energy: −0.747 eV per atom, from bcc Ba (space group Im-3m), antiferromagnetic δ-Mn (space group Im-3m, lower in r²SCAN than its usual form) and rhombohedral Sb (space group R-3m).", "Magnetism: antiferromagnetic, with no net moment. Spins are opposed in all of the Mn–Mn pairs at 3.13 Å and in none at 4.43 Å. The spins form alternating (101) layers, 2.1 Å apart. The moments within atomic spheres, whose radii are about 0.4 of each atom's shortest bond and so grow with it, are Mn ±4.16 μB.", "This is the lowest state found from 12 collinear starts. On the structure relaxed from parallel spins, rougher runs with fewer k-points give the states these energies in meV per Mn, by the share of Mn–Mn pairs that are opposed: this order (all at 3.17 Å and all at 7.16 Å), −291; all at 3.17 Å and none at 7.16 Å, −277; half at 3.17 Å and all at 7.16 Å, −228; half at 3.17 Å and none at 7.16 Å, −216; parallel, 0. With each relaxed and with the full k-points, this state lies 301 meV per Mn below parallel spins. The list leaves out further states, from −189 up. In the list, the states at −216 and 0 are metals.", "Band gap (r²SCAN): 0.53 eV, indirect, from a point near k = (0.05, 0.05, 0) to a point near k = (0, 0, 0.67). The least direct gap is 0.79 eV, at a point near k = (0, 0, 0.6). Here k is in the reciprocal axes of the conventional cell."]}, "run_times": {"this_calculation": ["VASP, r²SCAN single point, 14 runs (spin-polarised): from 85 s (5 atoms, 32 k-points, light settings) to 19 min (10 atoms, 100 k-points, light settings) on 4 vCPUs, summing to 1.8 h.", "VASP, r²SCAN single point, 5 runs (spin-polarised): from 3.5 min (5 atoms, 400 k-points) to 12 min (10 atoms, 144 k-points, light settings) on 16 vCPUs, summing to 42 min.", "The learned potential PET-OMat, finite-difference Hessian to precondition DFT's relaxation, 4 runs (5 atoms): 10 to 11 s each on 4 vCPUs (AMD EPYC), summing to 41 s.", "VASP, r²SCAN relaxation, 4 runs (5 atoms, spin-polarised): from 4.3 min (147 k-points, 3 steps) to 13 min (147 k-points, 7 steps) on 16 vCPUs, summing to 33 min.", "VASP, r²SCAN single point with band energies (5 atoms, 147 k-points, bands at 139 k-points, spin-polarised): 7.9 min on 16 vCPUs (AMD EPYC).", "Together these used 29 vCPU-hours."]}}